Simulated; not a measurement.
{"formula": "YHfRu2", "space_group": "P4/mmm", "property": "optical response and colour of a metal", "method": {"name": "r²SCAN", "program": "dft", "known_error": "In our tests on 21 metals, its reflectance near 633 nm missed the measured one by 4 percentage points in the median, but by 19 to 28 in copper, TiN and AuAl₂, and in an earlier test by 38 in VN."}, "notes": ["The spectrum is that of independent particles, without local fields or spin–orbit coupling. The free electrons' damping isn't calculated, but taken as 0.1 eV. The transitions between bands are smeared by 0.1 eV, and their lifetimes, which would smooth peaks and dips, are left out.", "A reflectance is a flat surface's at normal incidence, and the colour is that of its mirror reflection in daylight. They and ε are means over polarisations. The film is free-standing and has that mean ε, and the sunlight is AM1.5G. The sphere is far smaller than the wavelength, and a value for a range is a mean over photon energy. The dip is the lowest clear local minimum from 390 to 750 nm, and its place is only rough.", "The lowest plasmon is taken as the first energy at which ε₁ rises through zero with an ε₂ under 2, or under 5 if that zero is sharp. The strongest peak of energy loss can lie far higher. Over 8 eV ε₁ often grazes zero, so the plasmon can be many eV wide, and another zero could have counted. Its energy hasn't been tested against measurement."], "caution": "The crystal's structure or ground state is in some doubt; see the notes after the results.", "structure": {"cell": {"a": 3.288, "c": 6.701}, "sites": [["Y", "1a", 0, 0, 0], ["Hf", "1b", 0, 0, 0.5], ["Ru", "2h", 0.5, 0.5, 0.2706]], "relaxed_in": "r²SCAN", "starting_structure": "a calculated one from the Alexandria database"}, "values": {"unscreened_plasma_energy_of_free_electrons_eV": 5.85, "least_unscreened_plasma_energy_over_polarisations_eV": 5.67, "polarisation_of_plasmon_and_onset": "none, as they are those of the mean ε", "lowest_plasmon_eV": 11.78, "interband_onset_eV": null, "reflectance_percent": {"450 nm": 39, "550 nm": 46, "633 nm": 51, "650 nm": 52}, "permittivity_at_633_nm": {"ε1": 1.0, "ε2": 18}, "dip_in_reflectance": {"wavelength_nm": 440, "reflectance_percent": 38}, "interband_ε2": {"0.5 eV": 22, "0.75 eV": 15, "1 eV": 7.9, "1.25 eV": 13, "1.5 eV": 20, "2 eV": 17, "3 eV": 12, "5 eV": 11}, "colour_CIELAB": {"L*": 74, "a*": 1, "b*": 8, "C*": 8}, "sunlight_absorbed_by_an_opaque_piece_percent": 45, "daylight_through_a_10_nm_film_percent": 29, "width_of_hyperbolic_range_eV": 0.0, "absorption_of_a_small_sphere_in_water_um2_per_um3": {"400 to 700 nm": 14, "700 to 1350 nm": 7.2}, "mean_interband_ε2_from_800_to_2500_nm": 15}, "ground_state": {"method": "r²SCAN", "program": "dft", "energy_above_hull_meV_per_atom": 6, "magnetic_order": "none"}, "notes_on_the_results": {"notes": ["The free electrons' plasma energy is 5.85 eV (5.9 across c and 5.7 along c). The mean ε₁ first rises through zero at 1.20 eV, but with an ε₂ of 14 that is too damped to count as a plasmon. The lowest zero that is sharp, or has little loss, is the plasmon at 11.78 eV.", "Up to 8 eV, the mean ε₂ of the transitions between bands has local peaks of 20 at 1.6 eV, 22 at 4.3 eV and 11 at 6.6 eV. It is already over 1 at 0.3 eV, the lowest energy that is looked at, so no onset is given. A clear window, in which it stays under 1 just above the plasmon, is looked for only where the plasmon lies under 5 eV.", "At 633 nm, by axis, ε is 2.4 + 18i across c and −1.7 + 17i along c. Depending on the polarisation, it reflects 50% across c and 53% along c, a contrast of 3 points.", "Between 0.5 and 5 eV, a small sphere of it in water absorbs with its most prominent peak at 1.16 eV, where its cross-section for each volume is 11 μm² per μm³ and ε is −3.6 + 9.4i for the polarisation that absorbs most. By 5 eV that cross-section has risen further, to 46. The sphere's plasmon needs ε₁ near −3.5 and a small ε₂.", "From 1.60 eV to 2.19 eV, ε₁ is negative for one polarisation and positive for another, and that is the widest of several such stretches. But to count as hyperbolic it has to be larger in size than ε₂ in both, and no such range is 0.05 eV wide. Within that stretch it comes nearest at 1.88 eV, where ε is 2.8 + 19i across c and −1.9 + 18i along c.", "The remaining notes are on the crystal's structure and ground state.", "Learned potentials relaxed some other structures of this formula and put them higher, and DFT didn't calculate them, so one may still be lower."]}, "run_times": {"this_property": ["r²SCAN single point with independent-particle optics (4 atoms, 784 k-points, 196-point k-mesh for the optics, 77 bands, k·p interpolation between the k-points): 29 s on 4 vCPUs (AMD EPYC)."]}}